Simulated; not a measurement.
{"formula": "SrAc2PtO6", "space_group": "P2_1/c", "property": "electric field gradients and quadrupole couplings", "method": {"name": "r²SCAN", "program": "dft", "known_error": "In our tests on 74 crystals, 83 quadrupole couplings of various elements lay typically 10% from the measured ones, and within 25% four times in five, though small ones can be far off."}, "notes": ["The gradients are for atoms at rest. Vzz is the tensor's principal value of largest size. A coupling is the size of eQVzz/h, for the isotope's tabulated quadrupole moment Q (Stone, IAEA, INDC(NDS)-0833, 2021). A site's number counts its element's sites in the structure's order.", "Spin–orbit coupling is left out, which can move the gradients at and beside Pt. In our tests it moved some heavy elements' by next to nothing, and Bi's in Bi₂Se₃ by over half.", "We haven't compared a gradient at Ac with measurement, so the known error doesn't cover it.", "The remaining notes are on the crystal's structure and ground state.", "In our tests on compounds of Rh, Ir, Pd, Pt or Au with oxygen or a halogen, the gap in r²SCAN was typically 30 to 50% narrower than HSE06's, which may itself be too wide.", "With spin–orbit coupling a gap in r²SCAN is usually too narrow, so it needn't be nearer the real one than the gap without."], "caution": "Some of these results are doubtful; see the notes after them.", "structure": {"cell": {"a": 5.886, "b": 6.16, "c": 10.241, "beta": 124.36}, "sites": [["Sr", "2a", 0, 0, 0], ["Pt", "2d", 0.5, 0, 0.5], ["Ac", "4e", 0.2649, 0.0554, 0.7485], ["O", "4e", 0.1676, 0.0437, 0.2741], ["O", "4e", 0.2695, 0.6818, 0.0499], ["O", "4e", 0.3881, 0.2249, 0.0625]], "relaxed_in": "r²SCAN", "starting_structure": "a calculated one from the Alexandria database"}, "values": {"sites": {"Sr": {"Vzz_1e21_V_per_m2": -1.93, "asymmetry": 0.76, "isotope": "87Sr", "quadrupole_coupling_size_MHz": 14.2, "highest_NQR_line_MHz": 2.25}, "Pt": {"Vzz_1e21_V_per_m2": null}, "Ac": {"Vzz_1e21_V_per_m2": -27.3, "asymmetry": 0.28}, "O1": {"Vzz_1e21_V_per_m2": 10.6, "asymmetry": 0.08, "Vzz_axis": "towards a neighbouring Pt", "isotope": "17O", "quadrupole_coupling_size_MHz": 6.59, "highest_NQR_line_MHz": 1.97}, "O2": {"Vzz_1e21_V_per_m2": 10.2, "asymmetry": 0.33, "Vzz_axis": "towards a neighbouring Pt", "isotope": "17O", "quadrupole_coupling_size_MHz": 6.32, "highest_NQR_line_MHz": 1.86}, "O3": {"Vzz_1e21_V_per_m2": 10.5, "asymmetry": 0.35, "Vzz_axis": "towards a neighbouring Pt", "isotope": "17O", "quadrupole_coupling_size_MHz": 6.52, "highest_NQR_line_MHz": 1.91}}}, "ground_state": {"method": "r²SCAN", "program": "dft", "energy_above_hull_meV_per_atom": 4, "magnetic_order": "none"}, "notes_on_the_results": {"notes": ["In 10²¹ V/m², Vzz comes out as +2.75 (asymmetry 0.99) at Pt. That isn't given as a value, since it's what is left of large parts that cancel, on which our codes have disagreed.", "By Löwdin's projections, O1's p orbital along the axis of Vzz holds 1.48 electrons, and the two across it 1.71 each on average; O2's p orbital along the axis of Vzz holds 1.48 electrons, and the two across it 1.71 each on average; O3's p orbital along the axis of Vzz holds 1.48 electrons, and the two across it 1.71 each on average. These counts move charge from anions to cations, so they compare only between sites with like neighbours, and to about 0.03 electron. In our tests such counts followed large changes of a gradient, but not always those of about 10%.", "Where the asymmetry is near 1, Vzz's sign and axis say little."]}, "run_times": {"this_property": ["r²SCAN single point with electric field gradients (20 atoms, 126 k-points): 12 s on 16 vCPUs (Intel Xeon).", "r²SCAN single point (20 atoms, 126 k-points): 14 s on 16 vCPUs (AMD EPYC).", "Together these used 6.9 vCPU-minutes."]}}